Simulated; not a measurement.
{"formula": "Ba3NiTa2O9", "space_group": "P-3m1", "property": "relaxed structure and ground state", "method": {"name": "PBE+U (U = 6.2 eV on Ni)", "program": "dft", "in_general": "The crystal is relaxed with density functional theory in a plane-wave PAW code, using PBE+U, with spin. That is PBE, a GGA functional, with Dudarev's U of 2.4 eV on V, 2.8 eV on Cr, 3.9 eV on Mn, 3.5 eV on Fe, 3.32 eV on Co, 6.2 eV on Ni, 4.38 eV on Mo and 6.2 eV on W. DFT starts from a learned potential's guess (PET-MAD or PET-OMat) where that lies near the starting structure, and from the starting structure too where the guess goes far. A few collinear magnetic orders are tried wherever a moment survives, and the relaxation keeps the starting symmetry unless such an order, or an order of the orbitals, lowers it. All this is at 0 K, for perfectly ordered crystals, without zero-point energy, spin–orbit coupling or long-range dispersion forces. Each U acts on the metal's d orbitals, made orthogonal to its neighbours' orbitals. The values are those that Wang et al. use (2021, Sci. Rep. 11, 15496), but we refitted V's, Cr's and Fe's to measured enthalpies, since theirs act on other orbitals and are too strong on these. With a U the d electrons can settle in several states, so the DFT code searches for the lowest within the cell. Where its orbitals have less symmetry than the crystal, the atoms are free to follow.", "caveats": ["The reference energies of O₂, F₂, Cl₂ and each metal with a U, and most values of U, were fitted to measured formation enthalpies, which may have included this crystal's."]}, "structure": {"cell": {"a": 5.813, "c": 7.151}, "sites": [["Ba", "1a", 0, 0, 0], ["Ba", "2d", "1/3", "2/3", 0.3383], ["Ni", "1b", 0, 0, 0.5], ["Ta", "2d", "1/3", "2/3", 0.8238], ["O", "3e", 0.5, 0, 0], ["O", "6i", 0.1719, 0.8281, 0.6759]], "relaxed_in": "PBE+U (U = 6.2 eV on Ni)", "starting_structure": "a measured one from the Crystallography Open Database", "before_relaxation": {"space_group": "P-3m1", "cell": {"a": 5.755, "c": 7.075}, "sites": [["Ba", "1a", 0, 0, 0], ["Ba", "2d", "1/3", "2/3", 0.3365], ["Ni", "1b", 0, 0, 0.5], ["Ta", "2d", "1/3", "2/3", 0.8226], ["O", "3e", 0.5, 0, 0], ["O", "6i", 0.1695, 0.8305, 0.6743]]}}, "values": {"volume_Å3_per_atom": 13.95, "density_g_per_cm3": 7.75, "formation_energy_eV_per_atom": -3.076, "band_gap_eV": 3.52, "least_direct_gap_eV": 3.57, "magnetic_order": "antiferromagnetic", "net_spin_moment_μB_per_formula_unit": 0.0, "largest_atomic_spin_moment_μB": 1.75}, "measured": ["Measured at an unlisted temperature: a = 5.755 Å and c = 7.075 Å (Lufaso, Chemistry of Materials, 2004; COD 4000402). The relaxed volume is 3.1% larger. In the measured cell, the relaxed fractional coordinates put every atom within 0.03 Å of its measured place."], "notes_on_the_results": {"notes": ["Relaxed Ba₃NiTa₂O₉: space group P-3m1, 15 atoms in the primitive cell, 13.95 Å³ per atom, 7.75 g/cm³", "Neighbours: Ba1 has 12 O (6 at 2.89 and 6 at 2.91 Å) [BaO₁₂ cuboctahedron]. Ba2 has 12 O (9 at 2.91 and 3 at 2.94 Å) [BaO₁₂ cuboctahedron]. Ni has 6 O at 2.14 Å [NiO₆ octahedron]. Ta has 6 O (3 at 1.94 and 3 at 2.10 Å) [TaO₆ octahedron]. O1 has 2 Ta at 2.10 Å (180° apart) and 4 Ba (2 at 2.91 and 2 at 2.94 Å). O2 has 1 Ta at 1.94 Å, 1 Ni at 2.14 Å (Ta–O–Ni 177°) and 4 Ba (1 at 2.89 and 3 at 2.91 Å). The shortest Ba–Ta distance is 3.47 Å and Ba–Ni 3.55 Å.", "Formation energy: −3.076 eV per atom, from bcc Ba (space group Im-3m), Ni's fitted energy, bcc Ta (space group Im-3m) and O₂'s fitted energy.", "Magnetism: antiferromagnetic, with no net moment. Spins are opposed in 2/3 of the Ni–Ni pairs at 5.81 Å and in none at 7.15 Å. The spins form alternating (100) layers, 5.0 Å apart. The moments within atomic spheres, whose radii are about 0.4 of each atom's shortest bond and so grow with it, are Ni ±1.75 μB.", "This is the lowest state found from five collinear starts. On the structure relaxed from parallel spins, rougher runs with fewer k-points give the states these energies in meV per Ni, by the share of Ni–Ni pairs that are opposed: this order (2/3 at 5.81 Å and none at 7.15 Å), −0.9; none at 5.81 Å and all at 7.15 Å, −0.5; 2/3 at 5.81 Å and all at 7.15 Å, −0.4; parallel, 0. With the full k-points, and relaxed only where that promised a gain, this state lies 0.5 meV per Ni below parallel spins. This order promised next to none, so its structure is the one to which the parallel start relaxed. The list leaves out the state without moments, which lies at +3096.", "Occupations of the d shells' natural orbitals, out of 1 for each spin, with U = 6.2 eV on Ni: Ni, majority 1.00 × 5 and minority 1.00 × 3, 0.12 × 2.", "Band gap (PBE+U): 3.52 eV, indirect. The least direct gap is 3.57 eV. That is in the zone of the magnetic cell, which is twice as large as the crystal's primitive cell and folds its bands."]}, "run_times": {"this_calculation": ["PBE+U single point, 8 runs (spin-polarised): from 11 s to 36 s (both of those: 30 atoms, 24 k-points, light settings) on 4 vCPUs, summing to 2.3 min.", "PBE+U single point (30 atoms, 144 k-points, spin-polarised): 19 s on 16 vCPUs (AMD EPYC).", "PBE+U relaxation (15 atoms, 4×4×4 k-mesh, spin-polarised, 7 steps): 39 s on 4 vCPUs (Intel Xeon).", "PBE+U single point (15 atoms, 36 k-points, light settings): 3 s on 4 vCPUs (AMD EPYC).", "PBE+U single point with band energies, 3 runs (30 atoms, 144 k-points, spin-polarised): from 19 s (bands at 10 k-points) to 73 s (bands at 31 k-points) on 16 vCPUs (AMD EPYC), summing to 2.4 min.", "Together these used 55 vCPU-minutes."]}}